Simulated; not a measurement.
{"formula": "KAgMg2Cl6", "space_group": "C2/c", "property": "orbital make-up of the electronic states", "method": {"name": "r²SCAN+rVV10, with Löwdin's projections of the states", "program": "our DFT code", "known_error": "In our tests on 61 crystals, our DFT code and VASP agreed within 0.05 eV on a centre and 1 point on a share nine times in ten, but another choice of orbitals often changes a share by 10 to 60% of itself, and typically moves a centre by 0.1 eV, or by 0.3 for an early metal's d and 0.7 for a metal's p."}, "notes": ["Our DFT code projects the states on free atoms' orbitals, made orthogonal by Löwdin's method, and our own script averages over energy, so counts and shares are approximate.", "A shell's centre is the mean energy of the middle 80% of its filled states, over all its element's atoms, and its marks are the means around their 10% and 90% points. Its count includes its share of the bonds, so a formally empty shell has one too.", "Energies are from the valence-band top, and states are counted down to −12 eV, or −17 for K 3p and Cl 3p. A shell may have gaps between its marks, so its centre is a mean and needn't be a level. Weight in a distant band can pull a mark far out, and the centre too.", "The shares of the highest filled and the lowest empty state are means over any states that are degenerate with them. Those within 0.3 eV can differ, since a flatter band nearby can outweigh that state.", "The remaining notes are on the crystal's structure and ground state.", "r²SCAN+rVV10 puts Cu's and Ag's filled d levels too high, so such a compound's gap is typically 1 to 2 eV too narrow, and can close."], "caution": "Some of these results are doubtful; see the notes after them.", "structure": {"cell": {"a": 13.377, "b": 11.997, "c": 7.374, "beta": 109.84}, "sites": [["K", "4e", 0, 0.1258, 0.25], ["Ag", "4e", 0, 0.7716, 0.25], ["Mg", "8f", 0.1869, 0.429, 0.2147], ["Cl", "8f", 0.1357, 0.2561, 0.0714], ["Cl", "8f", 0.1291, 0.0676, 0.6635], ["Cl", "8f", 0.1215, 0.4294, 0.4792]], "relaxed_in": "r²SCAN+rVV10", "starting_structure": "a calculated one from the Alexandria database"}, "values": {"filled_shells": {"K 3p": {"electrons_per_atom": 6.0, "centre_eV": -11.74, "lower_mark_eV": -11.8, "upper_mark_eV": -11.7}, "Ag 4d": {"electrons_per_atom": 9.9, "centre_eV": -1.51, "lower_mark_eV": -3.1, "upper_mark_eV": -0.3}, "Cl 3p": {"electrons_per_atom": 5.7, "centre_eV": -2.33, "lower_mark_eV": -3.6, "upper_mark_eV": -1.1}}, "shares_within_0.3_eV_of_the_valence_band_top_percent": {"Ag 4d": 52, "Cl 3p": 42, "the rest": 6}, "shares_within_0.3_eV_of_the_conduction_band_bottom_percent": {"Cl 3p": 7, "Ag 4d": 1, "the rest": 92}, "shares_of_the_highest_filled_state_percent": {"Ag 4d": 50, "Cl 3p": 44, "the rest": 6}, "shares_of_the_lowest_empty_state_percent": {"Cl 3p": 5, "Ag 4d": 1, "the rest": 94}}, "ground_state": {"method": "r²SCAN+rVV10", "program": "our DFT code", "energy_above_hull_meV_per_atom": 108, "magnetic_order": "none"}, "notes_on_the_results": {"notes": ["The highest energy at which K 3p holds most of the states is −11.66 eV, and the next band begins 7.25 eV above that.", "The rest of the states lies in shells that aren't named, such as most elements' outer s, or in no orbital, as between the atoms. At the conduction-band bottom it is so large that the named shells are a poor description. Most metals' empty p shells aren't projected on, so their neighbours' counts and shares take in part of that weight."]}, "run_times": {"this_property": ["Our DFT code, r²SCAN+rVV10 single point with density of states (20 atoms, 36 k-points, 392-point k-mesh for the density of states): 86 s on 16 vCPUs (Intel Xeon)."]}}